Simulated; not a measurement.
{"subject": "A step of wet etching: the Si–O bond of SiH₃–OH, attacked in water by F⁻, with 3 further water molecules", "context": "The molecule can be a dissolved product of etching. The etchant is met in ammonium fluoride and buffered HF. Clusters and etchants are crossed systematically, so this needn't be a workable etch, and one step's rate isn't a film's etch rate.", "cluster_smiles": "[SiH3:1][OH:2]", "etchant_smiles": "[F-:3]", "numbered_atoms": "1 is the centre, 2 leaves it, and 3 or an atom like it attacks. Protons on N, O, S and halogens are free to move, so the names are of the starting forms.", "total_charge": -1, "method": {"search": "A learned potential (OrbMol-v2), with a correction for the solvent that we fitted to DFT, searched at random for the complexes, intermediates and saddles, with protons passing directly or by way of the other molecules. It kept only paths on which the named etchant breaks the named bond, though a water may bind the centre too, and which leave the cluster's other bonds whole. So an attack by another of the molecules, on another bond or on a capping group may be faster. Most of that search ran on a quicker network that we taught to copy the potential, which then refined the lowest. All structures are closed shells, so no path by way of radicals, or of the solid's own electrons and holes, was searched.", "structures_and_vibrations": "B3LYP-D4 in PySCF, in a C-PCM continuum of water with SMD's radii (but at least 2 Å for metals), then converged the lowest candidates, followed each saddle downhill to both its ends by relaxations in short steps, and gave the vibrations, by differences of its forces. Its basis is def2-SVP on H to F, and def2-TZVP on heavier atoms without the main groups' f functions, with diffuse functions on N, chalcogens and halogens. Every structure, vibration and energy here is from DFT or beyond. ", "energies": "Final energies are single points by PySCF, in the def2-TZVPD basis with density fitting, in SMD's continuum of water at 25 °C, with SMD18's radii for Br and I and at least 2 Å for each metal. Elements past Kr have def2's scalar-relativistic core potentials, and there is no other relativity, no spin–orbit coupling and no counterpoise correction. The second continuum is C-PCM, with 1.2 times the van der Waals radii (1.32 Å for H, and at least 2.4 Å for metals) and no surface tensions. The values in a vacuum are on the same structures. There most ions with two or more negative charges don't bind their last electrons, which only the basis holds in. CCSD(T) is a composite estimate of its basis limit in a vacuum, with ωB97M-V's solvation energy added: Hartree–Fock in quadruple zeta, MP2's correlation extrapolated from triple and quadruple zeta (both by PySCF), and Psi4's DLPNO-CCSD(T) less its local MP2 in triple zeta, with its normal cut-offs, but for a tight one on pairs and looser ones on triples. The bases are jun-cc-pV(n+d)Z for H, B to F and Al to Cl, cc-pwCVnZ for the d block, and aug-cc-pwCVnZ less its highest diffuse shell for the heavier p block, with core potentials from Cu on. The d block's outer cores and the heavier p block's d shells are correlated, and other cores are frozen. On 14 small reactions of ours, the local approximation was 0.014 eV (0.6% of their mean size) from canonical CCSD(T) on average, and at most 0.04 eV (3%), and bound every complex a little too weakly.", "charges_and_bond_orders": "Charges, Wiberg's bond orders (both in intrinsic atomic orbitals) and frontier levels are ωB97M-V's in SMD. Atoms are numbered by their lines in that point's own structure, and angles are in degrees.", "free_energies": "A free energy adds to each method's energy the zero-point and thermal terms of a rigid rotor and harmonic oscillator, with Grimme's free-rotor entropy for soft modes, at 1 mol/L. Each state is the lowest arrangement that was found for it, with no symmetry number or entropy of conformers, so values are for one bond. Changes of conformer and of hydrogen bonds, the moves of protons away from an intermediate's centre or within the reactants' and products' complexes, and a metal's uptake of water are all taken to be fast.", "barriers_and_rates": "The barrier is the largest rise in free energy along the path, from the separate reactants, their complex, or any intermediate that is reached before that rise's top. B3LYP-D4, with estimated thermal terms, judges which minima off the path are so reached. But where such a minimum seemed deep enough to raise the barrier, and its way in lay within about 30 kJ/mol of that top, ωB97M-V at 25 °C settles it for all methods. Every method's barrier is along the path that is lowest by ωB97M-V, which needn't be its own lowest. Rates are Eyring's, with no tunnelling or recrossing. The continuum is that of pure water at 25 °C at every temperature, which is a rough stand-in for a hot or concentrated bath, and its own entropy is counted in the energy. Bringing molecules together costs a gas's entropy here, so a barrier from the separate reactants probably grows too fast with temperature, by roughly 15 kJ/mol in 100 K, and these rates give no reliable activation energy."}, "known_errors": "These calculations missed their check against measurements, in every method. On 31 measured rates of molecules in water, ωB97M-V's barriers are 13 kJ/mol (17%) off on average, which is over a hundredfold in rate. It orders 49 of 53 clearly different pairs of molecules' rates rightly, but its differences are about as far off as the measured ones are large. Against 19 etch rates of Si, Ge and their compounds, each taken as one site's barrier, it's 27 kJ/mol (30%) off, and orders only 16 of 21 clear pairs rightly, so it doesn't predict selectivities. Its 22 activation energies are 30 kJ/mol (51%) too low on average. No molecule tested an oxidation, fluoride's attack on Si, or any bond of Si or Ge but Si–O, and nothing tested HfO₂, ZrO₂, a low-k film or any III–V compound but AlN. For Si–O bonds, ωB97M-V's barriers are 13 kJ/mol (19%) too high on average for four methylsiloxanes with H₃O⁺ and OH⁻, but 30 (30%) too low against six etch rates of silica. In our own tests, three new searches in place of the one, with an earlier and less thorough way of following them up, moved 102 barriers by 4 kJ/mol (6%) on average, 13 of them by over 10, and by at most 26. Converging and vibrating the structures again in a triple-zeta basis on every atom moved 21 smaller cases' barriers by 1.2 kJ/mol (1.4%) on average, and by at most 4. The forces leave out the grid's response. Adding it, on a finer grid, moved 34 structures' free energies by 0.3 kJ/mol on average (0.4% of a typical barrier), and by at most 3.", "separate_reactants": {"about": "The zero of every level is the cluster alone at 1 mol/L, and the etchant together with its waters at 1 mol/L, each in the continuum.", "cluster": {"centre": "Si2", "centre's_charge": 1.05, "centre's_neighbours": [{"atoms": "Si2–O1", "group": "OH, which leaves", "length_ang": 1.662, "bond_order": 0.75, "charge": -0.92, "hydrogen_bonds_accepted": 0}, {"atoms": "Si2–H4", "group": "H", "length_ang": 1.485, "bond_order": 0.91, "charge": -0.19, "angle_from_the_leaving_atom": 111}, {"atoms": "Si2–H5", "group": "H", "length_ang": 1.485, "bond_order": 0.91, "charge": -0.19, "angle_from_the_leaving_atom": 111}, {"atoms": "Si2–H6", "group": "H", "length_ang": 1.479, "bond_order": 0.93, "charge": -0.17, "angle_from_the_leaving_atom": 105}], "highest_filled_eV": -11.033, "lowest_empty_eV": 0.998}, "etchant_with_its_waters": {"molecules": "F⁻ + 3 H₂O", "highest_filled_eV": -11.043, "imaginary_modes_counted_as_real_per_cm": ["44i"]}}, "mechanism": "associative: the centre takes a new group, and the bond breaks afterwards", "lowest_path_found": [{"point": "the reactants' complex", "molecules": "SiH₄O + F⁻ + 3 H₂O", "free_energy_at_25_C_kJ_per_mol": {"ωB97M-V": 20.0, "PBE0-D3(BJ)": 16.8, "r²SCAN-D4": 13.2, "LC-ωPBE-D3(BJ)": 22.8, "CCSD(T)": 22.5, "ωB97M-V in C-PCM": 17.2}, "energy_without_thermal_terms_by_ωB97M-V_kJ_per_mol": -41.0, "centre": "Si1", "centre's_charge": 1.03, "centre's_neighbours": [{"atoms": "Si1–O2", "group": "OH, which leaves", "length_ang": 1.645, "bond_order": 0.79, "charge": -0.96, "hydrogen_bonds_accepted": 0}, {"atoms": "Si1–H7", "group": "H", "length_ang": 1.487, "bond_order": 0.9, "charge": -0.2, "angle_from_the_leaving_atom": 112}, {"atoms": "Si1–H8", "group": "H", "length_ang": 1.487, "bond_order": 0.9, "charge": -0.2, "angle_from_the_leaving_atom": 112}, {"atoms": "Si1–H9", "group": "H", "length_ang": 1.483, "bond_order": 0.92, "charge": -0.17, "angle_from_the_leaving_atom": 107}]}, {"point": "saddle 1", "what": "Between the two ends of its descents, Si1–F3 forms.", "unstable_mode_per_cm": "107i", "that_mode_mostly_changes": ["Si1–F3"], "free_energy_at_25_C_kJ_per_mol": {"ωB97M-V": 38.8, "PBE0-D3(BJ)": 42.3, "r²SCAN-D4": 35.6, "LC-ωPBE-D3(BJ)": 46.3, "CCSD(T)": 44.4, "ωB97M-V in C-PCM": 36.3}, "energy_without_thermal_terms_by_ωB97M-V_kJ_per_mol": -24.5, "centre": "Si1", "centre's_charge": 1.04, "centre's_neighbours": [{"atoms": "Si1–O2", "group": "OH, which leaves", "length_ang": 1.679, "bond_order": 0.73, "charge": -0.92, "hydrogen_bonds_accepted": 0}, {"atoms": "Si1–F3", "group": "F", "length_ang": 2.21, "bond_order": 0.19, "charge": -0.68, "hydrogen_bonds_accepted": 2, "angle_from_the_leaving_atom": 82}, {"atoms": "Si1–H7", "group": "H", "length_ang": 1.484, "bond_order": 0.88, "charge": -0.21, "angle_from_the_leaving_atom": 118}, {"atoms": "Si1–H8", "group": "H", "length_ang": 1.511, "bond_order": 0.85, "charge": -0.25, "angle_from_the_leaving_atom": 96}, {"atoms": "Si1–H9", "group": "H", "length_ang": 1.483, "bond_order": 0.89, "charge": -0.21, "angle_from_the_leaving_atom": 118}], "other_imaginary_modes_counted_as_real_per_cm": ["5i"]}, {"point": "intermediate 1", "what": "an adduct", "molecules": "SiH₄OF⁻ + 3 H₂O", "free_energy_at_25_C_kJ_per_mol": {"ωB97M-V": 29.4, "PBE0-D3(BJ)": 30.1, "r²SCAN-D4": 28.2, "LC-ωPBE-D3(BJ)": 34.7, "CCSD(T)": 32.6, "ωB97M-V in C-PCM": 20.2}, "energy_without_thermal_terms_by_ωB97M-V_kJ_per_mol": -35.6, "centre": "Si1", "centre's_charge": 1.07, "centre's_neighbours": [{"atoms": "Si1–O2", "group": "OH, which leaves", "length_ang": 1.851, "bond_order": 0.47, "charge": -0.87, "hydrogen_bonds_accepted": 2}, {"atoms": "Si1–F3", "group": "F", "length_ang": 1.78, "bond_order": 0.41, "charge": -0.71, "hydrogen_bonds_accepted": 0, "angle_from_the_leaving_atom": 177}, {"atoms": "Si1–H7", "group": "H", "length_ang": 1.489, "bond_order": 0.89, "charge": -0.23, "angle_from_the_leaving_atom": 87}, {"atoms": "Si1–H8", "group": "H", "length_ang": 1.492, "bond_order": 0.89, "charge": -0.23, "angle_from_the_leaving_atom": 92}, {"atoms": "Si1–H9", "group": "H", "length_ang": 1.492, "bond_order": 0.89, "charge": -0.23, "angle_from_the_leaving_atom": 92}]}, {"point": "held point 1", "what": "No lower saddle was found for this part, in which Si1–O2 breaks and H10 moves from O4 to O2. In its place this is the structure relaxed with Si1–O2 held apart, from which DFT falls to the bonded side when it's let go.", "force_left_on_that_bond_eV_per_ang": 0.11, "free_energy_at_25_C_kJ_per_mol": {"ωB97M-V": 81.2, "PBE0-D3(BJ)": 79.0, "r²SCAN-D4": 75.7, "LC-ωPBE-D3(BJ)": 85.0, "CCSD(T)": 81.7, "ωB97M-V in C-PCM": 82.9}, "energy_without_thermal_terms_by_ωB97M-V_kJ_per_mol": 35.9, "note": "By ωB97M-V, with the thermal terms, it lies under a neighbouring minimum, and so is no barrier from that side.", "centre": "Si1", "centre's_charge": 1.09, "centre's_neighbours": [{"atoms": "Si1–O2", "group": "OH₂, which leaves", "length_ang": 3.366, "bond_order": 0.04, "charge": -0.88, "hydrogen_bonds_accepted": 0}, {"atoms": "Si1–F3", "group": "F", "length_ang": 1.637, "bond_order": 0.6, "charge": -0.6, "hydrogen_bonds_accepted": 0, "angle_from_the_leaving_atom": 178}, {"atoms": "Si1–H7", "group": "H", "length_ang": 1.475, "bond_order": 0.92, "charge": -0.17, "angle_from_the_leaving_atom": 74}, {"atoms": "Si1–H8", "group": "H", "length_ang": 1.477, "bond_order": 0.92, "charge": -0.17, "angle_from_the_leaving_atom": 75}, {"atoms": "Si1–H9", "group": "H", "length_ang": 1.475, "bond_order": 0.92, "charge": -0.17, "angle_from_the_leaving_atom": 72}]}, {"point": "the products' complex", "molecules": "SiH₃F + OH⁻ + 3 H₂O", "free_energy_at_25_C_kJ_per_mol": {"ωB97M-V": 82.6, "PBE0-D3(BJ)": 80.3, "r²SCAN-D4": 76.8, "LC-ωPBE-D3(BJ)": 87.5, "CCSD(T)": 82.6, "ωB97M-V in C-PCM": 86.2}, "energy_without_thermal_terms_by_ωB97M-V_kJ_per_mol": 37.6, "centre": "Si1", "centre's_charge": 1.1, "centre's_neighbours": [{"atoms": "Si1–O2", "group": "OH₂, which leaves", "length_ang": 3.478, "bond_order": 0, "charge": -0.88, "hydrogen_bonds_accepted": 0}, {"atoms": "Si1–F3", "group": "F", "length_ang": 1.636, "bond_order": 0.6, "charge": -0.59, "hydrogen_bonds_accepted": 1}, {"atoms": "Si1–H7", "group": "H", "length_ang": 1.478, "bond_order": 0.92, "charge": -0.17}, {"atoms": "Si1–H8", "group": "H", "length_ang": 1.476, "bond_order": 0.93, "charge": -0.17}, {"atoms": "Si1–H9", "group": "H", "length_ang": 1.474, "bond_order": 0.92, "charge": -0.17}], "imaginary_modes_counted_as_real_per_cm": ["5i"]}], "barrier": {"at_25_C_kJ_per_mol": {"ωB97M-V": 82.6, "PBE0-D3(BJ)": 80.3, "r²SCAN-D4": 76.8, "LC-ωPBE-D3(BJ)": 87.5, "CCSD(T)": 82.6, "ωB97M-V in C-PCM": 86.2}, "range_over_the_methods_kJ_per_mol": 10.7, "that_range_as_percent_of_ωB97M-V's_barrier": 13, "by_ωB97M-V_it_runs": "from the separate reactants to the products' complex", "its_parts_by_ωB97M-V_kJ_per_mol": {"energy_in_a_vacuum": 19.4, "the_continuum": 18.3, "zero_point_energy": 2.5, "thermal_enthalpy": 1.5, "minus_T_times_entropy": 40.9}, "the_same_rise_by_the_structures'_B3LYP-D4_kJ_per_mol": 85.0}, "rates": [{"celsius": 25, "barrier_by_ωB97M-V_kJ_per_mol": 82.6, "log10_of_the_rate_per_second_with_1_mol_per_L_of_etchant": {"ωB97M-V": -1.7, "PBE0-D3(BJ)": -1.3, "r²SCAN-D4": -0.7, "LC-ωPBE-D3(BJ)": -2.5, "CCSD(T)": -1.7, "ωB97M-V in C-PCM": -2.3}, "log10_of_the_dilute_rate_constant_from_the_separate_reactants_by_ωB97M-V_L_per_mol_s": -1.7}, {"celsius": 80, "barrier_by_ωB97M-V_kJ_per_mol": 90.4, "log10_of_the_rate_per_second_with_1_mol_per_L_of_etchant": {"ωB97M-V": -0.5, "PBE0-D3(BJ)": -0.2, "r²SCAN-D4": 0.4, "LC-ωPBE-D3(BJ)": -1.2, "CCSD(T)": -0.5, "ωB97M-V in C-PCM": -1.0}}], "net_reaction": {"about": "That bond's reaction with the neutral reagent, between separate molecules in the continuum with no explicit water, each at 1 mol/L but for water, which is pure. Against eight measured equilibria, ωB97M-V's net reactions are 28 kJ/mol (109%) too favourable for the four in which HF replaces a borate's OH, and 6 (47%) off on average for the rest. Against the NBS tables (Wagman et al., J. Phys. Chem. Ref. Data 11, Suppl. 2, 1982), ωB97M-V in SMD hydrates a lone HF 14 kJ/mol (43%) too weakly, and a water 4 kJ/mol (16%) too strongly, which by itself makes the side with HF too high.", "smiles": "F + O[SiH3] >> F[SiH3] + O", "free_energy_at_25_C_kJ_per_mol": {"ωB97M-V": -32.3, "PBE0-D3(BJ)": -30.3, "r²SCAN-D4": -33.2, "LC-ωPBE-D3(BJ)": -31.3, "CCSD(T)": -32.7, "ωB97M-V in C-PCM": -29.6}, "energy_without_thermal_terms_by_ωB97M-V_kJ_per_mol": -41.3}, "other_saddles_or_held_points": {"about": "These are the structures' own B3LYP-D4 energies, with no thermal terms, above the reactants' complex. None is on the paths above.", "list": [{"between": ["intermediate 1", "an adduct"], "is_a_saddle": true, "energy_kJ_per_mol": 63.8, "changing_bonds_ang": ["O–H 1.03", "O–H 1.54", "O–H 1.18", "O–H 1.26"]}, {"between": ["the products' complex", "an adduct"], "is_a_saddle": false, "energy_kJ_per_mol": 80.8, "changing_bonds_ang": ["Si–O 3.37"]}]}, "starts_in_the_search": 8740, "doubts": ["Some of these results are doubtful; see the notes after them."], "series": ["Si–OH, with H or SiH₃ on the centre, in which what changes is the number of SiH₃ groups on the centre", "Si–OH, with H or GeH₃ on the centre, in which what changes is the number of GeH₃ groups on the centre", "SiH₃–OH with each etchant"], "structures_ang": {"the separate cluster": ["O 1.187 0.352 0.331", "Si -0.380 0.057 -0.139", "H 1.720 -0.392 0.653", "H -0.431 -0.914 -1.261", "H -1.188 -0.471 0.990", "H -0.908 1.368 -0.574"], "the reactants' complex": ["Si -0.685 0.530 2.002", "O 0.894 0.928 1.768", "F 1.858 0.322 -0.486", "O -0.016 1.431 -1.917", "O -1.415 -1.017 -1.770", "O 0.913 -2.104 -0.600", "H -1.579 1.213 1.029", "H -0.911 -0.936 1.882", "H -1.043 0.963 3.374", "H 1.311 0.696 0.875", "H 0.731 1.054 -1.373", "H -0.417 2.109 -1.353", "H -0.676 -1.507 -1.347", "H -1.044 -0.112 -1.867", "H 0.757 -2.375 0.317", "H 1.322 -1.196 -0.534"], "saddle 1": ["Si 2.168 -0.908 0.928", "O 0.816 -0.440 1.807", "F 0.765 -0.658 -0.762", "O -0.106 1.775 -0.997", "O -2.698 1.156 -0.343", "O -1.740 -1.530 -0.505", "H 2.881 0.126 0.137", "H 3.091 -1.064 2.113", "H 2.192 -2.276 0.355", "H 0.040 -0.287 1.247", "H 0.284 0.858 -0.916", "H 0.340 2.301 -0.317", "H -1.789 1.468 -0.587", "H -3.261 1.422 -1.086", "H -2.191 -0.662 -0.446", "H -0.791 -1.282 -0.628"], "intermediate 1": ["Si 1.201 -0.903 -1.385", "O -0.445 -0.196 -0.919", "F 2.816 -1.559 -1.744", "O -1.426 -1.200 1.372", "O -0.330 2.302 0.063", "O -0.883 1.263 2.625", "H 1.672 -0.505 -0.029", "H 0.603 -2.249 -1.625", "H 1.324 0.031 -2.542", "H -0.358 1.393 -0.351", "H -1.071 -0.874 0.498", "H -0.842 -1.931 1.623", "H 0.581 2.606 -0.063", "H -1.106 -0.264 -1.625", "H -1.081 0.353 2.311", "H -0.652 1.732 1.793"], "held point 1": ["Si -0.044 -0.486 2.158", "O 0.736 -2.049 -0.720", "F -0.376 0.308 3.550", "O 0.228 0.308 -1.690", "O 0.779 2.421 -0.265", "O -2.384 0.240 -1.559", "H -1.110 -0.121 1.206", "H -0.059 -1.925 2.490", "H 1.290 -0.028 1.725", "H 0.575 -1.123 -1.115", "H 1.658 -2.040 -0.427", "H 0.593 1.594 -0.829", "H -2.557 0.074 -0.621", "H 1.501 2.162 0.324", "H -1.370 0.269 -1.628", "H 0.541 0.396 -2.601"], "the products' complex": ["Si -1.497 -0.768 1.650", "O -0.450 -1.499 -1.585", "F -2.149 0.307 0.603", "O 2.829 0.109 0.786", "O -0.391 2.341 -0.744", "O 1.295 0.419 -1.299", "H -1.993 -0.385 2.989", "H -1.974 -2.109 1.262", "H -0.030 -0.643 1.565", "H -1.296 -1.053 -1.731", "H 0.229 -0.746 -1.496", "H 2.233 -0.244 1.462", "H 0.279 1.615 -0.984", "H -1.119 1.858 -0.325", "H 1.793 0.570 -2.116", "H 2.241 0.227 -0.038"]}, "notes_on_the_results": {"doubts": ["The highest point of the climb is the products' complex, and no saddle, so the barrier is only a rough one."]}, "run_times": ["search by a learned potential (OrbMol-v2) plus a model of solvation, 2 runs (10 to 16 atoms): 170 to 1,622 s each on 16 vCPUs (AMD EPYC, Intel Xeon).", "convergence of saddles, with the descents to their ends, by B3LYP-D4 in C-PCM water, in PySCF, 4 runs (16 atoms): 242 to 414 s each on 4 vCPUs (AMD EPYC, Intel Xeon).", "relaxation of the lowest candidates by B3LYP-D4 in C-PCM water, in PySCF, 8 runs (2 to 16 atoms): 12 to 248 s each on 4 vCPUs (AMD EPYC, Intel Xeon).", "vibrations by B3LYP-D4 in C-PCM water, in PySCF, 5 runs (16 atoms): 126 to 152 s each on 16 vCPUs (AMD EPYC, Intel Xeon).", "def2-TZVPD single points in PySCF, in four functionals in SMD water, and in ωB97M-V also in C-PCM and a vacuum, 12 runs (2 to 16 atoms): 11 to 234 s each on 4 vCPUs (AMD EPYC, Intel Xeon).", "search by a learned potential (OrbMol-v2) plus a model of solvation, 4 runs (2 to 6 atoms): 10 to 18 s each on 4 vCPUs (AMD EPYC).", "vibrations by B3LYP-D4 in C-PCM water, in PySCF, 5 runs (2 to 10 atoms): 7 to 75 s each on 4 vCPUs (AMD EPYC, Intel Xeon)."]}